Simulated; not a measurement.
{"step": "SiH3N(CH3)2* → N(CH3)2* + SiH3*", "covered_by": "CH2CHCH2*, 7 in the cell, or 6.3 a nm²", "face": "CoSi₂(111)", "about": "Part of a network of reactions for the thermal atomic layer deposition of CoSi2 on itself. The slab was cut from the crystal at rev-vdW-DF2's lattice (a = 5.349 Å), and is 10.7 Å thick, with its lowest 50% of atoms held and Si outermost. In rev-vdW-DF2 it had the lowest surface energy of 18 endings of 9 low-index faces that aren't polar, each in its smallest cell, at chemical potentials midway between those of the film's equilibria with its two neighbouring solids. In rev-vdW-DF2's tests of this slab with Cl, CO and an adatom, a finer k-mesh than the energies' moved an energy of adsorption by up to 0.02 eV (1.6%), a wider cell (where the site was the same) by 0.01 eV (1.2%), and more held layers by 0.09 eV (7.5%), where the percentages are of those energies' mean size.", "method": "Plane-wave PAW DFT in our DFT code. rev-vdW-DF2 made the structures and vibrations, from starts that learned potentials proposed, and r²SCAN+rVV10, optB88-vdW and RPBE are single points on those structures. optB88-vdW is close kin to rev-vdW-DF2, so their agreement shows little. RPBE has no dispersion, so it binds large fragments too weakly, to the slab and to each other. A star marks what is adsorbed. Energies are electronic, with no zero-point energy unless they say so. PET-MAD ran with D3 dispersion. The slab is Co36Si72, with its lowest 54 atoms held, in a cell of 1.12 nm² by 32.5 Å, with a dipole correction. Its k-mesh is 2×2 shifted for structures and 3×3 shifted for energies, which are extrapolated from a Gaussian smearing of 0.2 eV. Each energy had a search for lower electronic states. rev-vdW-DF2's also tested for a magnet, and the other methods have spin only where it found one. In a bond or a structure the slab's atoms are marked (s) and the layer's (l), and z is from the slab's highest atom under the layer alone. Atoms count as bonded within 1.22 times the sum of their covalent radii plus 0.1 Å, and hollows of different stacking aren't told apart. Wavenumbers are with the slab held still, so by the reduced mass the stretch of a bond to one of its atoms is too low, by up to about half where that atom is much the lighter. The layer is held still too, so the stretch of a heavy atom's bond to one of its light atoms can be several times too low. The layer's copies are spectators, and whatever the equation names is added to them. Every structure has that same count, which stay whole on the slab but are arranged anew, and its energy is taken against the layer alone, as its own search arranged it, which needn't be the lowest way. What is added can squeeze the spectators into the rest of a small cell, which can cost more than on a wide face at this coverage. Only a metal atom that is added, bare or in a complex, may bond to spectators, and not if one of its ligands is their like. Any other bond to one counts as another species, and so as another step. Whether such a layer would form, or last at a process's temperature, isn't tested here. Each reactant and product is at its lowest found, in a cell of its own with the whole layer. But SiH3N(CH3)2* was sought by landing the free molecule, so a lower form may lie behind a barrier. A path may pass through such a form, and the values still count from the given one.", "the_layer_alone_in_rev-vdW-DF2": {"copies_by_their_bonds": {"C to 1 Si": 5, "C to 1 Co; C to 1 Si (×2)": 2}, "it_rebuilds_the_face": "It moves atoms of the slab by up to about 0.9 Å."}, "search": "The learned potential PET-MAD began 36 scans and 80 guesses with the bonds half made, tried tops in 176 further arrangements of the spectators, and refined the lowest. DFT tried 1 of its lowest paths, and a lower one may exist. Moves between sites, of the spectators too, are taken to be faster than the step.", "known_errors": ["Against 15 barriers of small molecules on Ru, Rh, Ir and NiAl, derived from measurements (three are those of functionals that match molecular beams, one of them RPBE), the mean absolute error was 0.41 eV (46% of the mean size) in rev-vdW-DF2, 0.50 (55%) in r²SCAN+rVV10, 0.35 (39%) in optB88-vdW and 0.16 (18%) in RPBE. On average rev-vdW-DF2 put the 7 from the gas 0.56 eV (77%) too low, the 5 splittings on the surface 0.29 eV (31%) too low and the 3 recombinations 0.28 eV (22%) too high. In rev-vdW-DF2, 29 differences between them of over 0.2 eV (0.87 on average) were 58% off, and 86% had the right sign. So rev-vdW-DF2 missed our pass mark (0.2 eV and 25%, with differences under 50% off and 85% right in sign). RPBE met it. Trends between faces are barely tested. No measured case had a halogen, a precursor or a large ligand, or was on Mo or a silicide.", "That check is of clean faces. Among spectators only two values were checked, water's binding among O on Ru and CO's barrier to burning among O on Rh (with 0.44 of a layer, against the measured 0.5), and the mean absolute error was 0.18 eV (20% of the mean size) in rev-vdW-DF2, 0.33 (37%) in r²SCAN+rVV10, 0.18 (21%) in optB88-vdW and 0.27 (30%) in RPBE. These are too few for a pass.", "A lower arrangement may exist. A fragment that is no step's reactant has seldom had such a start.", "Of 161 random states and tops on covered faces, a search twice as long from another seed found one lower by over 0.1 eV for 29 (18%), by 1.12 eV at most, and only a higher one for 25. It found one for 1 of the 2 that had none.", "In 14 random cases with no spin in the narrower cells, VASP's r²SCAN+rVV10 gave the saddles' heights over their two ends within 0.008 eV of this program's on average (1.0% of their mean size), and 0.04 eV at worst."], "outcome": "The top is a saddle that was converged on DFT's forces, with a negative curvature along its mode. DFT relaxations from its two sides gave the structures before and after it. Those could stop at 0.05 eV/Å, so either may be a shelf and no true minimum.", "top_above_the_reactants_eV": {"covered": {"rev-vdW-DF2": 7.03, "r²SCAN+rVV10": 7.53, "optB88-vdW": 6.96, "RPBE": 8.69, "range": "1.73 eV, 23% of their mean size (0.57 eV without RPBE)"}}, "top_above_the_free_molecule_eV": {"covered": {"rev-vdW-DF2": 6.63, "r²SCAN+rVV10": 7.13, "optB88-vdW": 6.39, "RPBE": 8.9, "range": "2.51 eV, 35% of their mean size (0.74 eV without RPBE)", "signs": "agree"}}, "rates": {"about": "By transition-state theory, at kT/h over the highest in free energy of the top and the two sides, with no tunnelling, diffusion or count of equivalent paths. Where two fragments meet, a constant is per site, and is to be multiplied by both coverages. The adsorbate's atoms vibrate harmonically on a rigid slab, with imaginary modes and those under 50 cm⁻¹ raised to that, which understates the entropy of what is loosely bound. They leave out the layer's own vibrations and the entropy of its arrangements. The products apart have no energy here, so no rise to them is counted.", "°C": [200, 300, 400], "forward": {"rev-vdW-DF2_zero_point_change_to_the_top_eV": 0.1, "rev-vdW-DF2_prefactor_over_the_top_at_300_°C_per_s": "1.2e+09", "log10_rate_constant_per_s": {"rev-vdW-DF2": [-66.8, -53.6, -44.4], "r²SCAN+rVV10": [-72.1, -58.0, -48.2], "optB88-vdW": [-66.0, -53.0, -43.8], "RPBE": [-84.5, -68.2, -56.9], "range": [18.5, 15.2, 13.1], "range_without_RPBE": [6.1, 5.0, 4.4]}}, "from_the_gas": {"about": "Of an ideal gas that is trapped at every collision, and then either leaves or takes this step, on 15 sites a nm². It assumes a free way to where the path begins, which may be a ready hole in the layer, so the real chance may be orders of magnitude lower.", "collisions_per_site_and_s_at_10_Pa": [9300.0, 8500.0, 7800.0], "log10_chance_per_collision_if_the_way_in_is_free": {"rev-vdW-DF2": [-79.4, -66.8, -57.9], "r²SCAN+rVV10": [-84.7, -71.2, -61.7], "optB88-vdW": [-76.8, -64.7, -56.1], "RPBE": [-103.6, -86.8, -75.0], "range": [26.8, 22.1, 18.9], "range_without_RPBE": [7.9, 6.5, 5.6]}}}, "in_rev-vdW-DF2": {"apart": {"SiH3N(CH3)2*": "it lies clear of the slab", "SiH3*": "Si to 1 Si"}, "along_the_path": {"before": {"eV_against_the_top_on_the_structures_mesh": -6.48, "parting_N5–Si10_Å": 1.73, "bonded": "it lies clear of the slab"}, "top": {"eV_against_the_top_on_the_structures_mesh": 0.0, "parting_N5–Si10_Å": 2.32, "bonded": "N to 1 Co; Si to 1 Si"}, "after": {"eV_against_the_top_on_the_structures_mesh": -2.42, "parting_N5–Si10_Å": 4.41, "bonded": "N to 1 Co and 1 Si"}}, "at_the_top": {"bonds_to_the_slab_Å": {"N5–Co(s)": [2.08], "Si10–Si(s)": [2.53]}, "own_bonds_Å": {"C1–N5": 1.47, "N5–C6": 1.44, "N5–Si10": 2.32, "Si10–H11": 1.49, "Si10–H12": 1.5, "Si10–H13": 1.49}, "bader_charge_e": -0.36, "bader_charges_e": {"C1": 0.29, "N5": -1.08, "C6": 0.31, "Si10": 2.05}, "work_function_eV": {"the_layer_alone": 4.17, "with_it": 4.15}, "wavenumbers_cm-1": "85i 163 178 219 243 267 282 340 380 396 435 499 563 587 733 869 900 1037 1042 1071 1092 1108 1148 1170 1384 1402 1424 1437 1447 1483 2085 2134 2179 2790 2871 2905 3048 3065 3160", "to_the_nearest_spectators_Å": ["H3–H(l) 2.03", "H2–C(l) 2.07", "H3–C(l) 2.17"], "structure_Å": "C1 0.00 0.00 3.26; H2 -1.06 0.17 3.42; H3 0.18 -1.08 3.31; H4 0.53 0.45 4.12; N5 0.45 0.66 2.03; C6 1.84 1.04 2.15; H7 2.59 0.32 1.77; H8 2.02 1.98 1.60; H9 2.08 1.22 3.20; Si10 -0.32 2.72 2.76; H11 -1.45 1.94 3.33; H12 -0.79 4.07 3.23; H13 0.90 2.68 3.62; Co(s) -0.08 0.29 0.05; Si(s) -0.19 2.66 0.23; H(l) -0.81 -2.65 4.11; C(l) -2.89 -0.78 3.40; C(l) 2.22 -1.84 3.30"}}, "notes": ["SiH3N(CH3)2* is bound differently on the clean face (N to 1 Si), so the two faces' values are of unlike states.", "The clean face's top is no saddle.", "In RPBE the reactant lies above the free molecule at this structure, so barriers and rates from that state mean little there."], "doubts": ["Some of these results are doubtful; see the notes after them."], "notes_on_the_results": {"doubts": ["SiH3N(CH3)2*, with the layer, moves an atom of the slab by about 0.92 Å, so it doesn't simply lie on the face as that was cut.", "SiH3*, with the layer, moves an atom of the slab by about 0.93 Å, so it doesn't simply lie on the face as that was cut.", "The top, with the layer, moves an atom of the slab by about 1.1 Å, so it doesn't simply lie on the face as that was cut.", "The clean face's top moves an atom of the slab by 0.89 Å, so it doesn't simply lie on the face as that was cut.", "Past the top one product has yet to bond to the surface. DFT didn't follow the rest of the way, so the barrier may be too low."]}, "run_times": ["a search for a fragment's layers with the learned potential PET-MAD (196 atoms): 9,457 s on 16 vCPUs (AMD EPYC).", "anneals by molecular dynamics, and relaxations with a learned potential, and not DFT (164 atoms): 122 s on one shared H100.", "relaxations with a learned potential, and not DFT (164 atoms): 2 s on one shared H100.", "rev-vdW-DF2 relaxation of a slab in our DFT code, 5 runs (164 atoms): 166 to 598 s each on 16 vCPUs (AMD EPYC).", "rev-vdW-DF2 single point on a slab in our DFT code, with a search for lower electronic states, 4 runs (164 to 177 atoms): 71 to 880 s each on 16 vCPUs (AMD EPYC, Intel Xeon).", "a search for a fragment's poses with the learned potential PET-MAD (121 atoms): 1,353 s on 16 vCPUs (AMD EPYC).", "a search for a step's saddles with the learned potential PET-MAD, 2 runs (121 to 177 atoms): 7,739 to 11,027 s each on 16 vCPUs (AMD EPYC).", "a search for a fragment's poses among spectators with the learned potential PET-MAD (177 atoms): 3,373 s on 16 vCPUs (Intel Xeon).", "rev-vdW-DF2 search for a saddle and its ends in our DFT code, with the learned potential PET-MAD choosing the steps (177 atoms): 1,545 s on 16 vCPUs (AMD EPYC).", "r²SCAN+rVV10 single point on a slab in our DFT code, with a search for lower electronic states, 2 runs (164 to 177 atoms): 331 to 436 s each on 16 vCPUs (AMD EPYC, Intel Xeon).", "optB88-vdW single point on a slab in our DFT code, with a search for lower electronic states, 2 runs (164 to 177 atoms): 139 to 289 s each on 16 vCPUs (AMD EPYC, Intel Xeon).", "RPBE single point on a slab in our DFT code, with a search for lower electronic states, 2 runs (164 to 177 atoms): 77 to 313 s each on 16 vCPUs (Intel Xeon).", "rev-vdW-DF2 force constants of an adsorbate by finite differences in our DFT code, 3 runs (177 atoms): 406 to 1,323 s each on 16 vCPUs (AMD EPYC, Intel Xeon)."]}